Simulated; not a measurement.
{"formula": "K3Sb4O10(BO3)", "space_group": "P-1", "property": "elastic stiffness", "method": {"name": "r²SCAN, from the stresses under small strains with the atoms relaxed, at 0 K", "program": "dft", "known_error": "In our tests of r²SCAN on semiconductors and insulators without moments, the bulk modulus was typically 6% from the measured one (167 crystals), and the shear modulus 4%, mostly too high (57)."}, "notes": ["The values leave out spin–orbit coupling.", "The remaining notes are on the crystal's structure and ground state.", "The gap in r²SCAN is typically 20 to 30% too narrow, by our tests."], "caution": "Some of these results are doubtful; see the notes after them.", "structure": {"cell": {"a": 7.147, "b": 7.25, "c": 13.294, "alpha": 82.13, "beta": 79.99, "gamma": 62.93}, "sites": [["K", "2i", 0.1164, 0.0831, 0.0596], ["K", "2i", 0.2875, 0.2899, 0.8056], ["K", "2i", 0.3063, 0.2807, 0.5305], ["Sb", "2i", 0.1648, 0.7075, 0.2911], ["Sb", "2i", 0.1703, 0.2042, 0.2934], ["Sb", "2i", 0.3159, 0.8105, 0.7134], ["Sb", "2i", 0.4222, 0.4314, 0.1051], ["B", "2i", 0.1591, 0.7699, 0.5232], ["O", "2i", 0.0512, 0.1503, 0.4356], ["O", "2i", 0.0655, 0.4922, 0.3319], ["O", "2i", 0.0997, 0.7138, 0.7601], ["O", "2i", 0.1348, 0.1043, 0.6923], ["O", "2i", 0.1626, 0.6909, 0.14], ["O", "2i", 0.228, 0.6799, 0.4311], ["O", "2i", 0.2635, 0.2711, 0.15], ["O", "2i", 0.2712, 0.9164, 0.2534], ["O", "2i", 0.3224, 0.7493, 0.5729], ["O", "2i", 0.321, 0.8282, 0.8631], ["O", "2i", 0.4119, 0.4111, 0.9608], ["O", "2i", 0.4491, 0.1151, 0.34], ["O", "2i", 0.4651, 0.4846, 0.2492]], "relaxed_in": "r²SCAN", "starting_structure": "a measured one from the Crystallography Open Database"}, "values": {"bulk_modulus_GPa": null, "shear_modulus_GPa": null, "young_modulus_GPa": null, "poisson_ratio": null, "elastically_stable": null, "elastic_constants_GPa": null, "density_g_per_cm3": 4.54}, "ground_state": {"method": "r²SCAN", "program": "dft", "energy_above_hull_meV_per_atom": 0, "magnetic_order": "none"}, "notes_on_the_results": {"notes": ["A strain of about 1% moves atoms by up to 0.21 Å, too far for the stresses to be taken as linear in it, so there are no reliable elastic constants. The crystal is very soft along that motion, or unstable. Atoms of the site K1, counting that element's sites in the structure's order, move furthest, one of them roughly along [1−10], under the strain ε₄ = +1.5% (x along a and y in the plane of a and b).", "A linear fit to the stresses all the same gives, in GPa, C₁₁ = 201, C₁₂ = 51.0, C₁₃ = 45.2, C₂₂ = 172, C₂₃ = 37.9, C₃₃ = 125, C₄₄ = 17.9, C₅₅ = 40.5, C₆₆ = 61.1, C₁₄ = −2.1, C₁₅ = −3.7, C₁₆ = 1.6, C₂₄ = −0.4, C₂₅ = −1.2, C₂₆ = 4.9, C₃₄ = −1.5, C₃₅ = −9.7, C₃₆ = 1.4, C₄₅ = 12.7, C₄₆ = −2.4, C₅₆ = 2.6 (atoms relaxed under strains of about 1%, x along a and y in the plane of a and b). Hill's mean of those gives a bulk modulus of 82.7 GPa and a shear modulus of 40.0 GPa. These numbers may be far off, and don't count as results."]}, "run_times": {"this_property": ["r²SCAN relaxation in a fixed cell for the elastic constants, 12 runs (42 atoms, 32 k-points): from 39 s (7 steps) to 2.6 min (6 steps) on 16 vCPUs, summing to 18 min."]}}